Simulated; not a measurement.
{"pair": "V–W", "atomic_numbers": [23, 74], "series": ["Short-range repulsion between V and another atom", "Short-range repulsion between W and another atom"], "about": "The energy of two neutral atoms as they're pushed together, over that of the separate atoms in the same method. It sets how an ion scatters and slows in plasma etching, sputtering and implantation. Each value is that of the lowest electronic state found with the nuclei at rest. A real collision can be too fast to stay in that state, and can eject electrons, and in a solid the neighbours change the last few eV.", "method": "All-electron calculations in PySCF, spin-unrestricted, with scalar relativity (spin-free X2C), Gaussian nuclei, density fitting and no spin–orbit coupling. The basis is Dyall's uncontracted all-electron triple-zeta one, to which we added even-tempered diffuse functions, and d and f functions in its gaps. It has no counterpoise correction. Of the functionals, r²SCAN is the main one, and only ωB97M-V has a term for dispersion.", "search": "At each distance r²SCAN searched the spins and the numbers of filled σ, π, δ and φ orbitals, in the like double-zeta basis, with real orbitals and the symmetry C2v. It moved one electron at a time, tried the neighbouring distances' configurations and orbitals, and tried opposite spins on the two atoms. The other methods ranked up to twelve of its configurations within 2 eV of its lowest, in that basis. Its own lowest few and each of theirs were then run in the triple-zeta basis, where each method gives its lowest. They all start from r²SCAN's orbitals, so they can miss a state that it puts higher or lacks, as where Hartree–Fock would part the two spins further, or slide into another of the same symmetry. No solution's stability was tested, so one may be a saddle point, and too high. For each free atom, up to eight within 2 eV were run in every method. A d-block atom was also run from every high-spin filling of its s and d orbitals, and of their hybrids. Under about 100 eV, Hartree–Fock then made a like search of its own for the pair, and gives the lower of its two results. MP2 and CCSD(T) weren't run on that search's states.", "correlated_methods": "CCSD(T) is unrestricted MP2 in the triple-zeta basis, plus the difference between CCSD(T) and MP2 in the double-zeta one, without its highest empty orbitals. For the pair it's the lowest over the configurations that are lowest in r²SCAN, ωB97M-V or MP2. A run with an amplitude over 0.6 has broken down, and isn't counted, for the pair or for an atom. CCSD(T) also needs the same Hartree–Fock determinant in both bases. So under 100 eV it isn't given where a jump in the difference between their MP2 correlation energies suggests otherwise, as at about 0.2% of points. MP2 and CCSD(T) correlate the outer 37 of the 97 electrons, and are given only at distances where a gap still lies between those and the rest. In MP2 tests of four heavy pairs that freeze shallow shells, that raised the repulsion by up to 4% at 20 to 110 eV, and by up to 16% at a few eV.", "formulas": "ZBL, Kr–C and Molière aren't calculations of this pair. They're the general screened Coulomb formulas that simulators of sputtering and implantation use, with the last two on Firsov's screening length, as in SDTrimSP's manual (Mutzke et al., report IPP 2019-02).", "numerical_checks": "A sample of 89 pairs was searched again, about twice as widely. Atoms with open d shells are the hardest to search, and there is one such atom in 39 of those pairs, and two in 14. Of the sample's 1845 distances, the second search was over 0.05 eV lower at 5 (at worst by 0.08 eV, for Mg–La at 2.2 Å, or 4% of its energy of 2.11 eV), and the first at 4 (at worst by 0.12 eV, for Br–Zr at 2 Å, or 7.1% of its energy of -1.67 eV). At 24 test geometries of 12 pairs, a much finer grid, exact integrals on the same density, and dropping fewer nearly dependent functions each moved r²SCAN's repulsion by at most 0.004 eV, and at most 0.7%.", "lab_check": "This sort of pair hasn't been checked against measurements, which we have only for pairs of noble gases. Pairs of noble gases missed our check against 26 curves of 14 pairs, which were fitted to the scattering of fast beams between 1954 and 1974, and mostly come from one review (Leonas, Sov. Phys. Usp. 15, 266 (1973)). At the middles of those curves, from 0.4 to 78 eV, r²SCAN's closest approach is off by a mean 5.4% (the mark was 5%, the signed mean is +3.7% and the worst 13%), CCSD(T)'s by 5.4% and the ZBL formula's by 9.7%. In its changes between pairs, of a mean 0.61 Å, r²SCAN is off by 21% (the mark was a third), with the right sign in 219 of the 222 over 0.1 Å.", "doubts": ["CCSD(T) puts the free V atom's configuration that is lowest in r²SCAN 0.4 eV over another. So the two methods' curves end in unlike atoms, and r²SCAN's last few eV are less sure, as are the formulas' errors against them.", "All the methods lack spin–orbit coupling, which is strong in W. In rough tests of six pairs with W, Pt, Pb or Bi (smeared r²SCAN without spin, in the double-zeta basis), it raised the repulsion by 8 to 48% at 2 to 5 eV, and moved it by up to 5% near 35 eV, and by at most 0.6% over 200 eV. So the last few eV are probably too low, and the free atom's spin needn't be the real one's.", "Some of these results are doubtful; see the notes after them."], "free_atoms_in_r²SCAN": {"V": {"spin": 5, "highest_filled_level_eV": -2.8, "spin_in_other_methods": {"ωB97M-V": 3, "Hartree–Fock": 3, "MP2": 3, "CCSD(T)": 3}}, "W": {"spin": 6, "highest_filled_level_eV": -4.3}}, "energies_eV": [{"distance_Å": 0.3, "r²SCAN": 9476.7, "LDA": 9457.6, "PBE0": 9471.8, "ωB97M-V": 9475.7, "Hartree–Fock": 9479.3, "ZBL": 10346.9, "Kr–C": 9621.4, "Molière": 10263.4}, {"distance_Å": 0.35, "r²SCAN": 6315.7, "LDA": 6299.3, "PBE0": 6312.0, "ωB97M-V": 6315.3, "Hartree–Fock": 6320.0, "ZBL": 6927.4, "Kr–C": 6417.3, "Molière": 7167.3}, {"distance_Å": 0.4, "r²SCAN": 4300.9, "LDA": 4286.9, "PBE0": 4297.9, "ωB97M-V": 4300.0, "Hartree–Fock": 4304.9, "ZBL": 4800.6, "Kr–C": 4420.5, "Molière": 5160.2}, {"distance_Å": 0.45, "r²SCAN": 2994.7, "LDA": 2983.1, "PBE0": 2992.9, "ωB97M-V": 2994.3, "Hartree–Fock": 2999.9, "ZBL": 3419.7, "Kr–C": 3125.4, "Molière": 3796.6}, {"distance_Å": 0.5, "r²SCAN": 2139.9, "LDA": 2129.9, "PBE0": 2138.5, "ωB97M-V": 2139.5, "Hartree–Fock": 2144.9, "ZBL": 2491.3, "Kr–C": 2258.0, "Molière": 2838.2}, {"distance_Å": 0.6, "r²SCAN": 1161.2, "LDA": 1153.2, "PBE0": 1160.6, "ωB97M-V": 1161.4, "Hartree–Fock": 1168.0, "ZBL": 1393.2, "Kr–C": 1241.3, "Molière": 1640.6}, {"distance_Å": 0.7, "r²SCAN": 650.1, "LDA": 643.2, "PBE0": 650.0, "ωB97M-V": 650.6, "Hartree–Fock": 659.1, "ZBL": 821.2, "Kr–C": 719.5, "Molière": 978.4}, {"distance_Å": 0.8, "r²SCAN": 365.6, "LDA": 360.0, "PBE0": 365.7, "ωB97M-V": 366.1, "Hartree–Fock": 374.4, "ZBL": 503.3, "Kr–C": 433.5, "Molière": 596.2}, {"distance_Å": 0.9, "r²SCAN": 209.0, "LDA": 204.2, "PBE0": 209.2, "ωB97M-V": 209.5, "Hartree–Fock": 217.6, "ZBL": 318.0, "Kr–C": 268.7, "Molière": 369.2}, {"distance_Å": 1.0, "r²SCAN": 121.2, "LDA": 116.8, "PBE0": 121.4, "ωB97M-V": 121.6, "Hartree–Fock": 129.8, "ZBL": 206.1, "Kr–C": 170.1, "Molière": 231.5}, {"distance_Å": 1.1, "r²SCAN": 70.0, "LDA": 65.87, "PBE0": 70.24, "ωB97M-V": 70.37, "Hartree–Fock": 78.96, "MP2": 65.36, "CCSD(T)": 69.71, "ZBL": 136.6, "Kr–C": 109.4, "Molière": 146.7}, {"distance_Å": 1.2, "r²SCAN": 39.24, "LDA": 35.23, "PBE0": 39.53, "ωB97M-V": 39.64, "Hartree–Fock": 48.59, "MP2": 34.05, "CCSD(T)": 38.84, "ZBL": 92.29, "Kr–C": 71.23, "Molière": 93.69}, {"distance_Å": 1.3, "r²SCAN": 20.66, "LDA": 16.75, "PBE0": 21.04, "ωB97M-V": 21.15, "Hartree–Fock": 30.42, "MP2": 14.82, "CCSD(T)": 20.15, "ZBL": 63.49, "Kr–C": 46.82, "Molière": 60.26}, {"distance_Å": 1.4, "r²SCAN": 9.708, "LDA": 5.877, "PBE0": 10.2, "ωB97M-V": 10.32, "Hartree–Fock": 19.81, "MP2": 3.096, "CCSD(T)": 9.138, "ZBL": 44.39, "Kr–C": 31.01, "Molière": 38.99}, {"distance_Å": 1.5, "r²SCAN": 3.575, "LDA": -0.184, "PBE0": 4.195, "ωB97M-V": 4.358, "Hartree–Fock": 13.33, "MP2": -3.959, "CCSD(T)": 2.954, "ZBL": 31.5, "Kr–C": 20.67, "Molière": 25.36}, {"distance_Å": 1.6, "r²SCAN": 0.446, "LDA": -3.262, "PBE0": 1.189, "ωB97M-V": 1.417, "Hartree–Fock": 9.103, "MP2": -7.948, "CCSD(T)": -0.189, "ZBL": 22.66, "Kr–C": 13.85, "Molière": 16.57}, {"distance_Å": 1.8, "r²SCAN": -2.222, "LDA": -5.629, "PBE0": -1.528, "ωB97M-V": -1.273, "Hartree–Fock": 4.72, "MP2": -8.282, "CCSD(T)": -2.318, "ZBL": 12.15, "Kr–C": 6.293, "Molière": 7.15}, {"distance_Å": 2.0, "r²SCAN": -2.597, "LDA": -5.4, "PBE0": -2.034, "ωB97M-V": -1.77, "Hartree–Fock": 2.625, "MP2": -1.939, "CCSD(T)": -2.6, "ZBL": 6.774, "Kr–C": 2.898, "Molière": 3.125}], "closest_approach": {"about": "The turning point of a head-on collision with that energy in the centre-of-mass frame, by interpolating each method's energies.", "values": [{"energy_eV": 1, "distance_Å": {"r²SCAN": 1.577, "LDA": 1.474, "PBE0": 1.609, "ωB97M-V": 1.62, "MP2": 1.425, "CCSD(T)": 1.552, "ZBL": 2.727, "Kr–C": 2.279, "Molière": 2.279}, "formulas'_errors_in_%_of_r²SCAN's_distance": {"ZBL": 73.0, "Kr–C": 44.5, "Molière": 44.6}, "of_the_methods_but_Hartree–Fock": {"spread_in_%_of_r²SCAN's_distance": 12.4, "against_ZBL": "all stop the atoms closer together"}}, {"energy_eV": 3, "distance_Å": {"r²SCAN": 1.514, "LDA": 1.44, "PBE0": 1.533, "ωB97M-V": 1.538, "Hartree–Fock": 1.953, "MP2": 1.401, "CCSD(T)": 1.499, "ZBL": 2.298, "Kr–C": 1.991, "Molière": 2.01}, "formulas'_errors_in_%_of_r²SCAN's_distance": {"ZBL": 51.7, "Kr–C": 31.5, "Molière": 32.7}, "of_the_methods_but_Hartree–Fock": {"spread_in_%_of_r²SCAN's_distance": 9.1, "against_ZBL": "all stop the atoms closer together"}}, {"energy_eV": 10, "distance_Å": {"r²SCAN": 1.396, "LDA": 1.355, "PBE0": 1.403, "ωB97M-V": 1.404, "Hartree–Fock": 1.574, "MP2": 1.335, "CCSD(T)": 1.39, "ZBL": 1.865, "Kr–C": 1.682, "Molière": 1.72}, "formulas'_errors_in_%_of_r²SCAN's_distance": {"ZBL": 33.6, "Kr–C": 20.5, "Molière": 23.2}, "of_the_methods_but_Hartree–Fock": {"spread_in_%_of_r²SCAN's_distance": 4.9, "against_ZBL": "all stop the atoms closer together"}}, {"energy_eV": 30, "distance_Å": {"r²SCAN": 1.243, "LDA": 1.224, "PBE0": 1.245, "ωB97M-V": 1.246, "Hartree–Fock": 1.303, "MP2": 1.217, "CCSD(T)": 1.241, "ZBL": 1.515, "Kr–C": 1.408, "Molière": 1.461}, "formulas'_errors_in_%_of_r²SCAN's_distance": {"ZBL": 21.8, "Kr–C": 13.3, "Molière": 17.5}, "of_the_methods_but_Hartree–Fock": {"spread_in_%_of_r²SCAN's_distance": 2.3, "against_ZBL": "all stop the atoms closer together"}}, {"energy_eV": 100, "distance_Å": {"r²SCAN": 1.035, "LDA": 1.028, "PBE0": 1.036, "ωB97M-V": 1.036, "Hartree–Fock": 1.052, "ZBL": 1.179, "Kr–C": 1.121, "Molière": 1.185}, "formulas'_errors_in_%_of_r²SCAN's_distance": {"ZBL": 13.9, "Kr–C": 8.3, "Molière": 14.5}, "of_the_methods_but_Hartree–Fock": {"spread_in_%_of_r²SCAN's_distance": 0.8, "against_ZBL": "all stop the atoms closer together"}}, {"energy_eV": 300, "distance_Å": {"r²SCAN": 0.835, "LDA": 0.832, "PBE0": 0.835, "ωB97M-V": 0.835, "Hartree–Fock": 0.84, "ZBL": 0.913, "Kr–C": 0.877, "Molière": 0.944}, "formulas'_errors_in_%_of_r²SCAN's_distance": {"ZBL": 9.3, "Kr–C": 5.0, "Molière": 13.1}, "of_the_methods_but_Hartree–Fock": {"spread_in_%_of_r²SCAN's_distance": 0.4, "against_ZBL": "all stop the atoms closer together"}}, {"energy_eV": 1000, "distance_Å": {"r²SCAN": 0.625, "LDA": 0.624, "PBE0": 0.625, "ωB97M-V": 0.625, "Hartree–Fock": 0.627, "ZBL": 0.662, "Kr–C": 0.639, "Molière": 0.696}, "formulas'_errors_in_%_of_r²SCAN's_distance": {"ZBL": 5.8, "Kr–C": 2.1, "Molière": 11.2}, "of_the_methods_but_Hartree–Fock": {"spread_in_%_of_r²SCAN's_distance": 0.2, "against_ZBL": "all stop the atoms closer together"}}, {"energy_eV": 3000, "distance_Å": {"r²SCAN": 0.4497, "LDA": 0.4492, "PBE0": 0.4497, "ωB97M-V": 0.4497, "Hartree–Fock": 0.45, "ZBL": 0.4703, "Kr–C": 0.4561, "Molière": 0.4903}, "formulas'_errors_in_%_of_r²SCAN's_distance": {"ZBL": 4.6, "Kr–C": 1.4, "Molière": 9.0}, "of_the_methods_but_Hartree–Fock": {"spread_in_%_of_r²SCAN's_distance": 0.1, "against_ZBL": "all stop the atoms closer together"}}]}, "momentum_transfer_cross_section": {"about": "The classical scattering integral of 1 − cos θ over the impact area, at that energy in the centre-of-mass frame, by our own quadrature. A calculated curve counts only where it's positive, so the pair's attraction is left out. The nuclear stopping is the energy that the moving atom loses to one at rest, integrated over the impact area, and so is that area times half its loss in a head-on collision. It's for the elements' mean masses, and leaves out electronic stopping.", "values": [{"energy_eV": 100, "area_Å²": {"r²SCAN": 3.82, "LDA": 3.76, "PBE0": 3.82, "ωB97M-V": 3.82, "ZBL": 5.07, "Kr–C": 4.54, "Molière": 5.01}, "formulas'_errors_in_%_of_r²SCAN's_area": {"ZBL": 32.9, "Kr–C": 18.9, "Molière": 31.2}, "nuclear_stopping": {"V on W": {"energy_in_the_laboratory_eV": 128, "eV_Å²": {"r²SCAN": 166.0, "ZBL": 220.0}}, "W on V": {"energy_in_the_laboratory_eV": 461, "eV_Å²": {"r²SCAN": 598.0, "ZBL": 794.0}}}}, {"energy_eV": 300, "area_Å²": {"r²SCAN": 2.55, "LDA": 2.54, "PBE0": 2.55, "ωB97M-V": 2.55, "ZBL": 3.11, "Kr–C": 2.86, "Molière": 3.27}, "formulas'_errors_in_%_of_r²SCAN's_area": {"ZBL": 21.9, "Kr–C": 12.0, "Molière": 28.1}, "nuclear_stopping": {"V on W": {"energy_in_the_laboratory_eV": 383, "eV_Å²": {"r²SCAN": 332.0, "ZBL": 405.0}}, "W on V": {"energy_in_the_laboratory_eV": 1383, "eV_Å²": {"r²SCAN": 1200.0, "ZBL": 1460.0}}}}, {"energy_eV": 1000, "area_Å²": {"r²SCAN": 1.49, "LDA": 1.49, "PBE0": 1.49, "ωB97M-V": 1.49, "ZBL": 1.69, "Kr–C": 1.58, "Molière": 1.86}, "formulas'_errors_in_%_of_r²SCAN's_area": {"ZBL": 13.5, "Kr–C": 5.5, "Molière": 24.7}, "nuclear_stopping": {"V on W": {"energy_in_the_laboratory_eV": 1277, "eV_Å²": {"r²SCAN": 648.0, "ZBL": 735.0}}, "W on V": {"energy_in_the_laboratory_eV": 4609, "eV_Å²": {"r²SCAN": 2340.0, "ZBL": 2650.0}}}}, {"energy_eV": 3000, "area_Å²": {"r²SCAN": 0.811, "LDA": 0.809, "PBE0": 0.811, "ωB97M-V": 0.811, "ZBL": 0.892, "Kr–C": 0.836, "Molière": 0.985}, "formulas'_errors_in_%_of_r²SCAN's_area": {"ZBL": 10.0, "Kr–C": 3.1, "Molière": 21.5}, "nuclear_stopping": {"V on W": {"energy_in_the_laboratory_eV": 3831, "eV_Å²": {"r²SCAN": 1060.0, "ZBL": 1160.0}}, "W on V": {"energy_in_the_laboratory_eV": 13827, "eV_Å²": {"r²SCAN": 3810.0, "ZBL": 4190.0}}}}]}, "electronic_states": {"about": "In r²SCAN. The screening is the energy as a share of the bare nuclei's repulsion. The spin is the excess of electrons with one spin over those with the other, or 2S. Where S² is well over S(S + 1), the determinant mixes several spin states, and its spin needn't be the true ground state's. Other methods' spins are given where their lowest configuration's differs. A dipole is positive if the second atom's end is. The next configuration's energy is over the lowest's, and is given only where one that was run lies within 1 eV. It has to differ in its numbers of σ, π, δ or φ electrons, or of doubly filled orbitals.", "values": [{"distance_Å": 0.3, "screening": 0.116, "electrons": "35 σ, 42 π, 16 δ, 4 φ", "spin": 3, "S²": 3.77, "highest_filled_level_eV": -5.35, "dipole_D": -0.38, "next_configuration_eV": 0.85, "starts_tried": 12}, {"distance_Å": 0.35, "screening": 0.0902, "electrons": "35 σ, 42 π, 16 δ, 4 φ", "spin": 3, "S²": 3.76, "highest_filled_level_eV": -4.86, "dipole_D": 0.61, "next_configuration_eV": 0.62, "starts_tried": 17}, {"distance_Å": 0.4, "screening": 0.0702, "electrons": "36 σ, 40 π, 17 δ, 4 φ", "spin": 1, "S²": 0.76, "highest_filled_level_eV": -4.98, "dipole_D": 0.74, "next_configuration_eV": 0.38, "starts_tried": 16}, {"distance_Å": 0.45, "screening": 0.055, "electrons": "36 σ, 40 π, 17 δ, 4 φ", "spin": 1, "S²": 0.76, "highest_filled_level_eV": -2.62, "dipole_D": -2.39, "next_configuration_eV": 0.2, "starts_tried": 17}, {"distance_Å": 0.5, "screening": 0.0437, "electrons": "37 σ, 40 π, 16 δ, 4 φ", "spin": 1, "S²": 0.75, "highest_filled_level_eV": -2.78, "dipole_D": 1.99, "next_configuration_eV": 0.27, "starts_tried": 8}, {"distance_Å": 0.6, "screening": 0.0284, "electrons": "37 σ, 40 π, 16 δ, 4 φ", "spin": 1, "S²": 0.75, "highest_filled_level_eV": -2.28, "dipole_D": 4.05, "next_configuration_eV": 0.16, "starts_tried": 8}, {"distance_Å": 0.7, "screening": 0.0186, "electrons": "37 σ, 40 π, 16 δ, 4 φ", "spin": 1, "S²": 0.75, "highest_filled_level_eV": -2.4, "dipole_D": 0.29, "next_configuration_eV": 0.64, "starts_tried": 6}, {"distance_Å": 0.8, "screening": 0.0119, "electrons": "37 σ, 40 π, 16 δ, 4 φ", "spin": 1, "S²": 0.75, "highest_filled_level_eV": -2.88, "dipole_D": -1.79, "starts_tried": 6}, {"distance_Å": 0.9, "screening": 0.00768, "electrons": "37 σ, 40 π, 16 δ, 4 φ", "spin": 1, "S²": 0.75, "highest_filled_level_eV": -3.01, "dipole_D": -2.07, "starts_tried": 6}, {"distance_Å": 1.0, "screening": 0.00494, "electrons": "37 σ, 40 π, 16 δ, 4 φ", "spin": 1, "S²": 0.75, "highest_filled_level_eV": -3.03, "dipole_D": -2.39, "starts_tried": 6}, {"distance_Å": 1.1, "screening": 0.00314, "electrons": "37 σ, 40 π, 16 δ, 4 φ", "spin": 1, "S²": 0.75, "highest_filled_level_eV": -3.05, "dipole_D": -2.7, "starts_tried": 6}, {"distance_Å": 1.2, "screening": 0.00192, "electrons": "37 σ, 40 π, 16 δ, 4 φ", "spin": 1, "S²": 0.75, "highest_filled_level_eV": -3.15, "dipole_D": -2.86, "starts_tried": 12}, {"distance_Å": 1.3, "screening": 0.0011, "electrons": "37 σ, 40 π, 16 δ, 4 φ", "spin": 1, "S²": 0.75, "highest_filled_level_eV": -3.34, "dipole_D": -2.87, "starts_tried": 23}, {"distance_Å": 1.4, "screening": 0.000555, "electrons": "37 σ, 40 π, 16 δ, 4 φ", "spin": 1, "S²": 0.75, "highest_filled_level_eV": -3.6, "dipole_D": -2.79, "starts_tried": 24}, {"distance_Å": 1.5, "screening": 0.000219, "electrons": "37 σ, 40 π, 16 δ, 4 φ", "spin": 1, "S²": 0.76, "highest_filled_level_eV": -3.85, "dipole_D": -2.67, "starts_tried": 25}, {"distance_Å": 1.6, "screening": 2.91e-05, "electrons": "37 σ, 40 π, 16 δ, 4 φ", "spin": 1, "S²": 0.76, "highest_filled_level_eV": -3.52, "dipole_D": -2.54, "next_configuration_eV": 0.17, "starts_tried": 32}, {"distance_Å": 1.8, "screening": -0.000163, "electrons": "38 σ, 40 π, 15 δ, 4 φ", "spin": 1, "S²": 1.37, "highest_filled_level_eV": -4.13, "dipole_D": -1.84, "starts_tried": 31}, {"distance_Å": 2.0, "screening": -0.000212, "electrons": "38 σ, 40 π, 15 δ, 4 φ", "spin": 1, "S²": 2.25, "highest_filled_level_eV": -3.9, "dipole_D": -1.66, "spin_in_other_methods": {"MP2": 5}, "next_configuration_eV": 0.22, "starts_tried": 34}]}, "convergence_with_the_basis": [{"distance_Å": 0.45, "r²SCAN_eV": {"double_zeta": 3028.1, "triple_zeta": 2994.7, "quadruple_zeta": 2991.5}, "triple_over_quadruple_in_%": 0.1}, {"distance_Å": 0.8, "r²SCAN_eV": {"double_zeta": 375.2, "triple_zeta": 365.6, "quadruple_zeta": 364.4}, "triple_over_quadruple_in_%": 0.3}, {"distance_Å": 1.2, "r²SCAN_eV": {"double_zeta": 40.1, "triple_zeta": 39.24, "quadruple_zeta": 38.97}, "triple_over_quadruple_in_%": 0.7}, {"distance_Å": 1.5, "r²SCAN_eV": {"double_zeta": 3.758, "triple_zeta": 3.575, "quadruple_zeta": 3.499}, "triple_over_quadruple_in_%": 2.2}], "against_VASP": {"about": "How close VASP's PAW files can come. These are other runs than those above: r²SCAN without spin and with Fermi smearing of 0.3 eV, for the pair and its atoms, so that both codes treat spin and occupations alike. The values are free energies. VASP had its PBE-made files, a cubic box of 11 Å and the stated cutoff. Its error is against PySCF with all electrons, and includes those of its frozen cores, its overlapping spheres, its cutoff and its box, and that of PySCF's basis. The box's reached 3.5% in tests with Cs, at 3 eV. VASP's error is given as a percentage only where the all-electron repulsion is over 3 eV. A null is a run that didn't converge or finish, as VASP's may not where its spheres overlap far.", "values": [{"distance_Å": 1.0, "all_electrons_eV": 116.2, "VASP_eV": {"V and W at 400 eV": 30.97, "V_pv and W_sv at 400 eV": 157.1, "V_sv_GW and W_sv_GW at 900 eV": 132.0}, "error_in_%": {"V and W at 400 eV": -73.3, "V_pv and W_sv at 400 eV": 35.2, "V_sv_GW and W_sv_GW at 900 eV": 13.6}}, {"distance_Å": 1.1, "all_electrons_eV": 64.98, "VASP_eV": {"V and W at 400 eV": 14.47, "V_pv and W_sv at 400 eV": 89.56, "V_sv_GW and W_sv_GW at 900 eV": 74.31}, "error_in_%": {"V and W at 400 eV": -77.7, "V_pv and W_sv at 400 eV": 37.8, "V_sv_GW and W_sv_GW at 900 eV": 14.4}}, {"distance_Å": 1.2, "all_electrons_eV": 34.24, "VASP_eV": {"V and W at 400 eV": 3.917, "V_pv and W_sv at 400 eV": 48.46, "V_sv_GW and W_sv_GW at 900 eV": 38.83}, "error_in_%": {"V and W at 400 eV": -88.6, "V_pv and W_sv at 400 eV": 41.5, "V_sv_GW and W_sv_GW at 900 eV": 13.4}}, {"distance_Å": 1.3, "all_electrons_eV": 15.67, "VASP_eV": {"V and W at 400 eV": -2.482, "V_pv and W_sv at 400 eV": 23.96, "V_sv_GW and W_sv_GW at 900 eV": 17.65}, "error_in_%": {"V and W at 400 eV": -115.8, "V_pv and W_sv at 400 eV": 52.9, "V_sv_GW and W_sv_GW at 900 eV": 12.6}}, {"distance_Å": 1.4, "all_electrons_eV": 4.72, "VASP_eV": {"V and W at 400 eV": -6.056, "V_pv and W_sv at 400 eV": 9.651, "V_sv_GW and W_sv_GW at 900 eV": 5.548}, "error_in_%": {"V and W at 400 eV": -228.3, "V_pv and W_sv at 400 eV": 104.5, "V_sv_GW and W_sv_GW at 900 eV": 17.5}}, {"distance_Å": 1.5, "all_electrons_eV": -1.482, "VASP_eV": {"V and W at 400 eV": -7.829, "V_pv and W_sv at 400 eV": 1.521, "V_sv_GW and W_sv_GW at 900 eV": -1.101}}, {"distance_Å": 1.6, "all_electrons_eV": -4.846, "VASP_eV": {"V and W at 400 eV": -8.567, "V_pv and W_sv at 400 eV": -3.013, "V_sv_GW and W_sv_GW at 900 eV": -4.658}}, {"distance_Å": 1.8, "all_electrons_eV": -7.334, "VASP_eV": {"V and W at 400 eV": -8.622, "V_pv and W_sv at 400 eV": -6.744, "V_sv_GW and W_sv_GW at 900 eV": -7.3}}, {"distance_Å": 2.0, "all_electrons_eV": -7.204, "VASP_eV": {"V and W at 400 eV": -7.675, "V_pv and W_sv at 400 eV": -7.04, "V_sv_GW and W_sv_GW at 900 eV": -7.201}}, {"distance_Å": 2.2, "all_electrons_eV": -6.158, "VASP_eV": {"V and W at 400 eV": -6.327, "V_pv and W_sv at 400 eV": -6.09, "V_sv_GW and W_sv_GW at 900 eV": -6.152}}]}, "notes_on_the_results": {"doubts": ["At 1.8, 2 Å a coupled-cluster amplitude is over 0.25, so one determinant describes the pair poorly, and MP2 and CCSD(T) are less sure there.", "At 1.2, 1.3, 1.4, 1.5, 1.6, 1.8 Å MP2 is over 1.5 eV and over 10% from CCSD(T), so its second order isn't enough there."]}, "run_times": ["a free atom's levels in PySCF, in r²SCAN and then Hartree–Fock, to choose its frozen core, 2 runs (1 atoms): 5 to 18 s each on 16 vCPUs (AMD EPYC).", "all-electron runs of a free atom in PySCF: a search of its configurations in r²SCAN, and then LDA, PBE0, ωB97M-V, Hartree–Fock, MP2 and CCSD(T), 2 runs (1 atoms): 110 to 366 s each on 16 vCPUs (AMD EPYC, Intel Xeon).", "all-electron runs of the pair at each distance in PySCF: a search of its configurations in r²SCAN, and then LDA, PBE0, ωB97M-V, Hartree–Fock, MP2 and CCSD(T) (2 atoms): 20,669 s on 32 vCPUs (AMD EPYC).", "a search of the pair's configurations, in all-electron Hartree–Fock in PySCF (2 atoms): 6,564 s on 16 vCPUs (AMD EPYC).", "all-electron runs of a free atom in PySCF, from each high-spin filling of its s and d orbitals: r²SCAN, LDA, PBE0, ωB97M-V, Hartree–Fock, MP2 and CCSD(T), 2 runs (1 atoms): 79 to 236 s each on 16 vCPUs (AMD EPYC, Intel Xeon).", "all-electron r²SCAN single points without spin in PySCF, of the pair and its atoms (2 atoms): 513 s on 16 vCPUs (AMD EPYC)."]}